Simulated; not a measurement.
{"formula": "FeO", "space_group": "P2_1/m", "property": "relaxed structure and ground state", "method": {"name": "vdW-DF3-opt2", "program": "VASP 6.6.1", "in_general": "The crystal is relaxed with density functional theory in VASP, a plane-wave PAW code, using vdW-DF3-opt2, a nonlocal van der Waals functional, with spin. DFT starts from a learned potential's guess (PET-MAD or PET-OMat) where that lies near the starting structure, and from the starting structure too where the guess goes far. A few collinear magnetic orders are tried wherever a moment survives, and the relaxation keeps the starting symmetry unless such an order lowers it. All this is at 0 K, for perfectly ordered crystals, without zero-point energy, spin–orbit coupling or a Hubbard U. VASP gives the energies, forces and stresses, and our own optimiser moves the atoms and the cell, with the stress corrected for the finite cutoff.", "caveats": ["This functional's exchange is a GGA's, which makes a magnetic insulator's gap far too narrow, or closes it. In our test rev-vdW-DF2 gave NiCl₂ 1.0 eV, where HSE06 gave 4.2.", "The ground state's runs didn't search the filling of the open d or f shell, so a state of lower energy, perhaps with a gap, may have been missed.", "Real wüstite lacks some of its Fe. This is ideal FeO, starting from the slightly rhombohedral cell that was measured at 10 K."]}, "notes": ["This functional's exchange is a GGA's, which makes a magnetic insulator's gap far too narrow, or closes it. In our test rev-vdW-DF2 gave NiCl₂ 1.0 eV, where HSE06 gave 4.2."], "structure": {"cell": {"a": 2.958, "b": 2.956, "c": 4.372, "beta": 90.42}, "sites": [["Fe", "2e", 0.247, 0.25, 0.2176], ["O", "2e", 0.2522, 0.25, 0.7237]], "relaxed_in": "vdW-DF3-opt2", "starting_structure": "a measured one from the Crystallography Open Database", "before_relaxation": {"space_group": "R-3m", "cell": {"a": 3.037, "c": 7.553}, "sites": [["Fe", "3a", 0, 0, 0], ["O", "3b", 0, 0, 0.5]]}}, "values": {"volume_Å3_per_atom": 9.56, "density_g_per_cm3": 6.24, "formation_energy_eV_per_atom": -1.029, "band_gap_eV": 0.0, "magnetic_order": "antiferromagnetic", "net_spin_moment_μB_per_formula_unit": 0.0, "largest_atomic_spin_moment_μB": 3.32}, "measured": ["Measured at 10 K, in space group R-3m: a = 3.037 Å and c = 7.553 Å (Fjellvåg et al., American Mineralogist 87, 347, 2002; COD 9002669). The relaxed volume is 5.0% smaller. The relaxed crystal is less symmetric than the measured one: its cell's shape differs by strains of up to 3.0%, and its atoms are displaced by up to 0.14 Å. The measured crystal has half as many atoms in its primitive cell."], "notes_on_the_results": {"notes": ["Relaxed FeO: space group P2_1/m, which is within 0.1 Å of space group P4/nmm, 4 atoms in the primitive cell, 9.56 Å³ per atom, 6.24 g/cm³", "The crystal began in space group R-3m with 2 atoms in the primitive cell, and lost some of that symmetry.", "Neighbours: Fe has 6 O (4 at 2.11, 1 at 2.16 and 1 at 2.21 Å) and 4 Fe (2 at 2.81 and 2 at 2.84 Å) [FeO₆ octahedron, angles 83 to 98°]. O has 6 Fe (4 at 2.11, 1 at 2.16 and 1 at 2.21 Å).", "Formation energy: −1.029 eV per atom, from ferromagnetic bcc Fe (space group Im-3m) and O₂ molecules.", "Magnetism: antiferromagnetic, with no net moment. Spins are parallel out to 2.96 Å, and opposed in all of the Fe–Fe pairs at 3.24 Å and in none at 4.18 Å. The spins form (001) layers 1.9 to 2.5 Å apart, two up and two down. The pairs that O bridges at over 140° are Fe–O–Fe at 4.18 Å (166°), all parallel; and Fe–O–Fe at 4.37 Å (179°), all opposed. The moments within atomic spheres, whose radii are about 0.4 of each atom's shortest bond and so grow with it, are Fe ±3.32, O ±0.24 μB.", "This is the lowest state found from seven collinear starts. On the structure to which parallel spins first relaxed, rougher runs with fewer k-points give the states these energies in meV per Fe, by the share of Fe–Fe pairs that are opposed: 1/4 at 3.02 Å and half at 4.27 Å, −7.8; parallel, 0; this order (1/3 at 3.02 Å and 1/3 at 4.27 Å), +22; half at 3.02 Å and all at 4.27 Å, +24. With each relaxed and with the full k-points, this state lies 46 meV per Fe below parallel spins. The order that is lowest in the list was relaxed too, and ended clearly higher. The list leaves out further states, from +157 up.", "This order ends lower than in the list, after a relaxation that strains the crystal by up to 2.3% and shifts atoms by up to 0.14 Å.", "Parallel spins gain 23 meV per Fe by a distortion that changes the crystal's symmetry, to which an opposed order led, and the comparison allows for that.", "Band gap (vdW-DF3-opt2): none, so it is a metal. The density of states at the Fermi level, averaged over about 0.1 eV, is 0.48 per eV per atom."]}, "run_times": {"this_calculation": ["VASP, vdW-DF3-opt2 single point, 13 runs: from 12 s (2 atoms, 9×9×9 k-mesh, light settings) to 3.6 min (8 atoms, 540 k-points, spin-polarised) on 16 vCPUs, summing to 11 min.", "The learned potential PET-OMat, finite-difference Hessian to precondition DFT's relaxation, 10 runs: from 5 s (2 atoms) to 11 s (4 atoms) on 4 vCPUs, summing to 92 s.", "VASP, vdW-DF3-opt2 relaxation, 10 runs (spin-polarised): from 82 s (2 atoms, 18×18×18 k-mesh, 3 steps) to 41 min (8 atoms, 240 k-points, 18 steps) on 16 vCPUs, summing to 2.2 h.", "VASP, vdW-DF3-opt2 single point with band energies (8 atoms, 540 k-points, bands at 388 k-points, spin-polarised): 9.5 min on 16 vCPUs (AMD EPYC).", "Together these used 40 vCPU-hours."]}}